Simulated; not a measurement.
{"formula": "Lu4Zr3O12", "space_group": "P-1", "property": "large polarons", "method": {"name": "r²SCAN, by Fröhlich's model and Feynman's solution of it, from the band masses, the Born charges and the vibrations at Γ", "program": "dft", "known_error": "In our tests on six simple semiconductors and halides, the electrons' coupling lay within 20% of the value that follows from measurements in five (listed by Devreese, arXiv:cond-mat/0004497) and was half of it in CuCl (whose measured phonon we took from memory), and holes, edges of d or f bands and compounds of Pb, Bi or Po weren't tested."}, "notes": ["r²SCAN puts lutetium's filled 4f level too high, which may make the holes too heavy. In our tests on 66 wide-gap oxides of Lu, their conductivity mass in r²SCAN was typically 1.5 times that on HSE06's bands, and in 20 it was over twice that.", "Masses are in electron masses, at the polar phonons' energy from each band edge, and α is the Fröhlich coupling. The model leaves out short-range forces, which can trap a carrier whatever its α.", "Here k is in the reciprocal vectors of the cell that is given.", "The remaining notes are on the crystal's structure and ground state.", "The gap in r²SCAN is typically 20 to 30% too narrow, by our tests."], "caution": "Some of these results are doubtful; see the notes after them.", "structure": {"cell": {"a": 6.267, "b": 6.287, "c": 6.432, "alpha": 99.78, "beta": 98.94, "gamma": 99.42}, "sites": [["Lu", "2i", 0.307, 0.1355, 0.6108], ["Lu", "2i", 0.3892, 0.6984, 0.865], ["Zr", "1a", 0, 0, 0], ["Zr", "2i", 0.1498, 0.6048, 0.3257], ["O", "2i", 0.0335, 0.6767, 0.8922], ["O", "2i", 0.0814, 0.9207, 0.3111], ["O", "2i", 0.1736, 0.4278, 0.5738], ["O", "2i", 0.3162, 0.0706, 0.9404], ["O", "2i", 0.4153, 0.5804, 0.1783], ["O", "2i", 0.416, 0.8132, 0.5683]], "relaxed_in": "r²SCAN", "starting_structure": "a calculated one from the Materials Project"}, "values": {"electron_frohlich_coupling": 3.68, "electron_polaron_binding_meV": 274, "electron_polaron_mass_m_e": 5.0, "hole_frohlich_coupling": null, "hole_polaron_binding_meV": null, "hole_polaron_mass_m_e": null, "mean_longitudinal_polar_phonon_meV": 71}, "ground_state": {"method": "r²SCAN", "program": "dft", "energy_above_hull_meV_per_atom": 0, "magnetic_order": "none"}, "notes_on_the_results": {"notes": ["ε∞ is 4.30 and ε₀ is 20.3, and 1/ε∞ − 1/ε₀, as a mean over directions, is 0.183. The longitudinal polar modes that screen most lie between 46 and 87 meV.", "Electrons, at the zone-boundary point k = (0.5, 0, 0): the conductivity mass is 1.8, and α uses ⟨√m⟩² = 2.0. Summed over the polar modes, α is 3.68, and with a mean phonon of 71 meV the length √(ħ/2mω) is 5.2 Å. The polaron is bound by 274 meV, and its mass is 5.0. With the band's anisotropy, the coupling is taken to add to the polaron's mass as α = 4.19 would in a round band. By direction and band, the masses run from about 1.2 to 5.5 or more, so one mass stands for them only roughly. So heavy a carrier, with so short a length, may really be a small polaron, which this model doesn't describe. Another valley at the zone-boundary point k = (0.5, −0.5, 0.5), 0.14 eV further from the gap, is left out.", "Holes, at a point near k = (0.42, 0.13, 0.29): the conductivity mass is 5.3, and α uses ⟨√m⟩² = 6.5. Summed over the polar modes, α is 6.58, and with a mean phonon of 71 meV the length √(ħ/2mω) is 2.9 Å. The polaron is bound by 531 meV, and its mass is 100. With the band's anisotropy, the coupling is taken to add to the polaron's mass as α = 7.33 would in a round band. By direction and band, the masses run from about 3.7 to 14 or more, so one mass stands for them only roughly. The polaron's binding and mass are unsure, since so strongly coupled a carrier may well trap itself and hop, which a large polaron's model doesn't describe. None of these numbers for the holes counts as a value, since in r²SCAN another valley at a point near k = (0.04, 0.3, −0.25), or a flat stretch of the band, lies within 0.05 eV of their edge, and the model leaves that out."]}, "run_times": {"this_property": ["r²SCAN DFPT Γ-point phonons, permittivity and Born charges with their ground state (19 atoms, 48 k-points, further k-points of its own for the field's response): 73 s on 16 vCPUs (AMD EPYC).", "r²SCAN single point with band energies, 8 runs (19 atoms, 48 k-points): from 7 s (bands at 22 k-points) to 27 s (bands at 393 k-points) on 16 vCPUs (AMD EPYC), summing to 1.7 min.", "r²SCAN single point with band energies (19 atoms, 48 k-points, bands at 1 k-point): 16 s on 4 vCPUs (AMD EPYC).", "Together these used 48 vCPU-minutes."]}}